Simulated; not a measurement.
{"material": "amorphous SiO₂/largely crystalline HfO₂ with an oxide layer of 50% Ce and 50% Ti", "family": "dipole layers between amorphous silica and largely crystalline hafnia", "design": {"dopant": "Ti", "codopant": "Ce", "share": 50}, "added_cations_1e14_per_cm2": {"Ce": 3.63, "Ti": 3.63}, "method": "Learned potentials made this structure. NEP89 quenched the two films, and PET-MAD relaxed them, and then, with every mass set to 25 u, melted the middle of the stack at 5000 K, held it at 3200 K for 4.5 ps, cooled it to 1400 K in 9 ps and then to 100 K, and relaxed it. r²SCAN at 500 eV (PAW, Γ point, dipole correction) then relaxed it for up to 12 steps, towards 0.12 eV/Å. Atoms tagged 0 stayed where the potentials put them, and those tagged 2 moved as one body. The undoped stacks' and crystalline oxides' values were calculated beforehand in the DFT code, with the same PAW files. A threshold shift is the vacuum step of a blank, which is the same stack with a layer of HfO₂, less this stack's.", "check_against_measurements": "This method missed its check: for six elements, differences between mean shifts were 0.32 V off, where 0.25 was allowed and predicting no change gives 0.44. That supports a large change's direction, and not its size. The other quantities are unchecked. No measured shift was compared for Ce. Measured with Ti alone, in other stacks: about +0.25 V for 1 nm of its oxide (Maeng et al., Applied Physics Letters 96, 082905, 2010).", "limits": "There is no silicon channel, gate metal or fixed charge, and the layer was put at the interface by hand. The potentials have no explicit long-range electrostatics. PET-MAD's energies favour large dipoles more than r²SCAN's do, so it probably exaggerates differences between layers. The slab's free faces can set its gap. The melt's height is fixed by an assumed volume for each oxide, which the added thickness mostly repeats.", "note": "This is one small glass. Its step scatters from glass to glass by 0.6 to 1.2 V, depending on the layer, so only the mean of many is a prediction. A state's shares are as the DFT code divides it among the atoms, and another division would give other shares.", "zero_of_the_shifts": "The blank only adds HfO₂ to HfO₂, which should shift nothing, yet its vacuum step lies 0.26 ± 0.05 V from that of the stack with no layer, for an unknown cause. So the zero of these shifts is unsure by about that much, and those from the blank were mostly more negative than the measured ones.", "threshold_shift_of_all_cells_V": {"mean": -0.348, "standard_error": 0.055, "cells": 124, "mean_from_the_stack_with_no_layer": -0.085}, "r2SCAN": {"vacuum_step_hafnia_less_silica_eV": -0.247, "slab_gap_eV": 1.452, "highest_filled_state_shares": {"O": 0.95, "Si": 0.0, "Hf": 0.04, "Ce": 0.0, "Ti": 0.0}, "lowest_empty_state_shares": {"O": 0.04, "Si": 0.0, "Hf": 0.0, "Ce": 0.96, "Ti": 0.0}, "threshold_shift_V": -1.43, "largest_force_left_eV_per_angstrom": 0.094, "dopants": {"Ce": {"effective_coordination_number": 4.52, "oxygen_bond_angstrom": 2.218, "share_of_its_oxygens_on_Si": 0.12, "share_of_its_oxygens_on_Hf": 0.5}, "Ti": {"effective_coordination_number": 3.97, "oxygen_bond_angstrom": 1.841, "share_of_its_oxygens_on_Si": 0.38, "share_of_its_oxygens_on_Hf": 0.25}}, "Si_O_Si_bridges": 44, "oxygens_on_one_Si": 8, "O_O_bonds": 0}, "structure_from_the_learned_potentials": {"cell_angstrom": [10.5, 10.5, 29.0], "elements": "O O O O Si O O Si Si Si O O Si O O O O Si Si O O O O O Si Si O Si O O O O O Si Si Si O Si Si Si Si O O O O O O Si O O O O O O O O O O Si Si Si O O Si O O Si O O O Si O O O Hf O O Hf O O O Hf O O Hf O Hf Hf O O O O Hf Hf Hf O O O Hf Hf O O O O O O O Hf Hf Hf Hf O O Hf Hf O O O O Hf O O Hf Hf O Hf O Hf O O O Hf O O O O O O Hf O O O O O O O O Ce O O O O Ce Ti O O O O O O O Ce Ce Ti O Ti Ti O", "tags": "010010111110011101101110100110101000000001110010011010100001000001101110212112121222212221121112211222222211111112221111121121121212121222221211111111111111111111111111", "positions_angstrom": [[6.782, 2.084, 7.367], [9.674, 8.314, 10.46], [2.41, 1.189, 8.164], [6.141, 0.869, 5.127], [0.266, 5.744, 12.428], [6.708, 7.78, 6.395], [5.893, 7.223, 12.046], [10.346, 0.871, 11.389], [10.048, 5.123, 9.665], [6.707, 8.536, 11.646], [9.751, 2.117, 12.239], [4.824, 8.987, 5.248], [7.979, 6.825, 6.813], [5.133, 1.906, 12.055], [4.447, 6.164, 9.959], [0.657, 5.655, 10.803], [10.348, 5.186, 8.049], [2.368, 0.42, 9.621], [8.479, 7.527, 9.697], [9.706, 1.882, 7.769], [1.28, 1.073, 10.646], [4.812, 4.954, 12.252], [8.681, 5.961, 10.047], [5.014, 4.557, 7.564], [5.186, 0.647, 11.016], [10.426, 5.354, 6.433], [1.465, 5.712, 5.981], [9.02, 3.468, 11.654], [2.082, 9.373, 9.225], [2.702, 5.34, 8.259], [9.664, 3.626, 10.145], [10.083, 3.88, 5.877], [7.392, 3.485, 11.514], [9.359, 0.531, 8.604], [7.016, 2.098, 5.754], [4.957, 0.007, 5.855], [5.346, 5.989, 5.305], [6.513, 0.741, 8.224], [1.21, 9.049, 7.887], [5.143, 7.518, 5.915], [9.977, 2.309, 6.223], [7.099, 8.246, 10.102], [10.338, 7.304, 12.8], [9.508, 4.718, 12.57], [9.336, 6.486, 5.938], [7.905, 10.429, 8.242], [3.732, 0.38, 10.44], [2.366, 6.455, 7.132], [0.948, 1.643, 5.888], [1.859, 8.304, 14.962], [6.107, 1.102, 9.75], [7.331, 5.355, 7.003], [8.615, 3.401, 15.425], [8.602, 1.874, 5.414], [4.49, 3.634, 9.855], [1.222, 7.476, 7.677], [6.362, 3.542, 5.354], [3.753, 7.246, 6.778], [2.174, 0.802, 6.568], [4.521, 6.471, 11.579], [5.979, 4.816, 6.284], [10.334, 9.829, 8.163], [5.356, 10.391, 7.453], [4.13, 4.898, 8.88], [1.809, 9.721, 6.54], [3.395, 7.303, 12.386], [1.876, 4.486, 14.909], [3.577, 0.885, 5.747], [9.278, 0.727, 10.185], [10.357, 3.813, 17.836], [9.644, 8.583, 12.069], [8.545, 7.534, 8.133], [7.622, 5.616, 22.046], [9.325, 4.259, 20.041], [2.37, 6.735, 22.343], [0.676, 1.373, 18.487], [0.614, 6.684, 18.215], [9.372, 1.484, 22.344], [0.172, 9.191, 17.766], [7.619, 8.142, 21.854], [9.177, 5.977, 16.416], [4.12, 4.152, 23.443], [4.112, 2.895, 21.86], [5.87, 8.108, 23.806], [2.369, 1.487, 22.344], [4.816, 7.79, 14.868], [5.872, 6.734, 22.338], [4.119, 9.401, 23.441], [2.372, 5.301, 23.873], [7.616, 1.676, 18.29], [5.914, 9.537, 19.974], [0.617, 8.142, 21.857], [7.635, 8.433, 19.795], [2.563, 0.572, 18.414], [4.141, 3.16, 19.705], [5.873, 5.3, 23.867], [0.618, 2.893, 21.862], [2.198, 9.496, 19.732], [5.906, 0.46, 18.446], [5.871, 1.484, 22.343], [9.371, 2.857, 23.815], [2.368, 8.109, 23.812], [5.87, 0.048, 23.87], [2.371, 0.05, 23.871], [4.12, 0.37, 22.051], [7.62, 2.892, 21.859], [6.105, 6.211, 16.586], [9.266, 5.63, 18.5], [7.606, 3.086, 19.733], [0.506, 2.991, 19.707], [4.068, 8.42, 19.744], [8.68, 8.573, 15.48], [7.561, 9.636, 18.016], [0.62, 9.397, 23.442], [7.621, 9.397, 23.44], [9.371, 0.047, 23.871], [3.341, 3.832, 14.633], [2.519, 1.777, 20.175], [5.824, 7.02, 20.219], [9.322, 0.401, 18.353], [9.395, 6.956, 20.186], [7.621, 0.367, 22.053], [2.544, 5.765, 18.27], [5.858, 5.76, 18.584], [9.369, 8.105, 23.809], [0.558, 8.264, 19.654], [4.216, 4.562, 18.154], [7.622, 4.15, 23.439], [5.828, 1.752, 20.18], [9.369, 5.3, 23.869], [9.383, 9.504, 19.94], [0.621, 4.149, 23.446], [7.634, 7.054, 18.352], [5.869, 2.86, 23.811], [5.749, 0.232, 16.304], [0.621, 0.366, 22.052], [0.622, 5.614, 22.053], [2.369, 2.859, 23.816], [9.372, 6.733, 22.34], [4.112, 8.144, 21.857], [9.314, 1.709, 20.179], [4.119, 5.618, 22.052], [4.251, 1.848, 18.14], [2.368, 6.972, 20.134], [2.574, 0.841, 16.39], [2.166, 4.228, 19.542], [1.355, 5.338, 13.564], [6.831, 8.346, 16.144], [10.377, 10.012, 12.302], [9.624, 1.045, 16.454], [8.071, 8.689, 12.512], [4.115, 7.07, 18.239], [0.143, 7.767, 16.054], [10.042, 2.752, 16.276], [4.166, 9.785, 18.244], [5.805, 9.86, 11.754], [5.898, 4.263, 20.021], [7.117, 5.73, 14.394], [5.899, 3.774, 15.575], [2.059, 5.534, 16.185], [0.897, 3.24, 15.164], [4.99, 5.39, 14.758], [4.228, 1.408, 15.441], [7.643, 4.843, 15.861], [3.782, 10.255, 13.965], [5.565, 3.515, 11.36], [3.404, 8.52, 13.982], [7.542, 4.485, 18.062]]}, "structure_after_r2SCAN": {"cell_angstrom": [10.5, 10.5, 29.0], "elements": "O O O O Si O O Si Si Si O O Si O O O O Si Si O O O O O Si Si O Si O O O O O Si Si Si O Si Si Si Si O O O O O O Si O O O O O O O O O O Si Si Si O O Si O O Si O O O Si O O O Hf O O Hf O O O Hf O O Hf O Hf Hf O O O O Hf Hf Hf O O O Hf Hf O O O O O O O Hf Hf Hf Hf O O Hf Hf O O O O Hf O O Hf Hf O Hf O Hf O O O Hf O O O O O O Hf O O O O O O O O Ce O O O O Ce Ti O O O O O O O Ce Ce Ti O Ti Ti O", "tags": "010010111110011101101110100110101000000001110010011010100001000001101110212112121222212221121112211222222211111112221111121121121212121222221211111111111111111111111111", "positions_angstrom": [[6.782, 2.084, 7.367], [9.667, 8.216, 10.442], [2.41, 1.189, 8.164], [6.141, 0.869, 5.127], [0.231, 5.638, 12.312], [6.708, 7.78, 6.395], [5.783, 7.281, 12.034], [10.355, 0.798, 11.393], [9.979, 5.054, 9.624], [6.69, 8.515, 11.598], [9.737, 2.049, 12.215], [4.824, 8.987, 5.248], [7.979, 6.825, 6.813], [5.08, 1.888, 12.05], [4.526, 6.169, 9.883], [0.608, 5.603, 10.707], [10.348, 5.186, 8.049], [2.381, 0.399, 9.616], [8.453, 7.459, 9.688], [9.706, 1.882, 7.769], [1.295, 1.023, 10.66], [4.739, 4.942, 12.168], [8.602, 5.88, 9.996], [5.014, 4.557, 7.564], [5.198, 0.646, 10.994], [10.426, 5.354, 6.433], [1.465, 5.712, 5.981], [8.981, 3.372, 11.605], [2.093, 9.356, 9.214], [2.702, 5.34, 8.259], [9.623, 3.549, 10.095], [10.083, 3.88, 5.877], [7.359, 3.376, 11.432], [9.359, 0.531, 8.604], [7.016, 2.098, 5.754], [4.957, 0.007, 5.855], [5.346, 5.989, 5.305], [6.513, 0.741, 8.224], [1.21, 9.049, 7.887], [5.143, 7.518, 5.915], [9.977, 2.309, 6.223], [7.069, 8.18, 10.068], [10.315, 7.188, 12.77], [9.447, 4.656, 12.485], [9.336, 6.486, 5.938], [7.905, 10.429, 8.242], [3.761, 0.334, 10.403], [2.366, 6.455, 7.132], [0.948, 1.643, 5.888], [1.754, 8.019, 14.736], [6.099, 1.144, 9.734], [7.331, 5.355, 7.003], [8.435, 2.925, 14.956], [8.602, 1.874, 5.414], [4.447, 3.616, 9.842], [1.222, 7.476, 7.677], [6.362, 3.542, 5.354], [3.753, 7.246, 6.778], [2.174, 0.802, 6.568], [4.488, 6.452, 11.502], [5.979, 4.816, 6.284], [10.334, 9.829, 8.163], [5.356, 10.391, 7.453], [4.13, 4.898, 8.88], [1.809, 9.721, 6.54], [3.234, 7.212, 12.152], [1.789, 4.045, 14.548], [3.577, 0.885, 5.747], [9.289, 0.668, 10.188], [10.24, 3.312, 17.4], [9.635, 8.495, 12.043], [8.545, 7.534, 8.133], [7.511, 5.144, 21.62], [9.238, 3.793, 19.612], [2.259, 6.263, 21.917], [0.577, 0.865, 18.098], [0.51, 6.22, 17.768], [9.261, 1.012, 21.918], [0.001, 8.713, 17.351], [7.509, 7.67, 21.428], [9.069, 5.483, 15.976], [4.009, 3.68, 23.017], [4.001, 2.423, 21.434], [5.76, 7.636, 23.38], [2.259, 1.015, 21.918], [4.624, 7.436, 14.661], [5.761, 6.262, 21.912], [4.008, 8.929, 23.015], [2.262, 4.829, 23.447], [7.509, 1.221, 17.875], [5.804, 9.074, 19.576], [0.506, 7.67, 21.431], [7.544, 7.966, 19.394], [2.475, 0.119, 17.993], [4.044, 2.704, 19.291], [5.762, 4.828, 23.44], [0.507, 2.421, 21.436], [2.09, 9.013, 19.261], [5.81, 0.013, 18.085], [5.76, 1.012, 21.917], [9.26, 2.385, 23.388], [2.257, 7.637, 23.386], [5.759, -0.424, 23.443], [2.26, -0.422, 23.444], [4.009, -0.102, 21.625], [7.509, 2.42, 21.433], [6.062, 5.828, 16.202], [9.159, 5.157, 18.078], [7.508, 2.63, 19.321], [0.402, 2.504, 19.283], [3.969, 7.961, 19.321], [8.515, 8.14, 15.152], [7.445, 9.182, 17.636], [0.509, 8.925, 23.016], [7.51, 8.925, 23.014], [9.26, -0.425, 23.445], [3.214, 3.334, 14.197], [2.442, 1.304, 19.732], [5.713, 6.562, 19.8], [9.216, -0.052, 17.941], [9.308, 6.486, 19.76], [7.51, -0.105, 21.626], [2.442, 5.314, 17.918], [5.778, 5.3, 18.202], [9.259, 7.634, 23.383], [0.442, 7.796, 19.244], [4.125, 4.121, 17.744], [7.511, 3.678, 23.013], [5.717, 1.296, 19.764], [9.259, 4.828, 23.442], [9.284, 9.049, 19.534], [0.51, 3.677, 23.02], [7.554, 6.581, 17.969], [5.759, 2.388, 23.385], [5.703, -0.259, 15.915], [0.51, -0.106, 21.625], [0.512, 5.142, 21.627], [2.258, 2.387, 23.39], [9.262, 6.261, 21.914], [4.001, 7.672, 21.431], [9.204, 1.247, 19.744], [4.009, 5.146, 21.626], [4.189, 1.403, 17.706], [2.262, 6.502, 19.712], [2.496, 0.51, 15.99], [2.062, 3.748, 19.127], [1.361, 5.115, 13.339], [6.601, 8.079, 15.771], [10.38, 9.918, 12.281], [9.528, 0.603, 16.039], [8.059, 8.598, 12.461], [4.025, 6.617, 17.813], [-0.046, 7.326, 15.671], [9.879, 2.321, 15.823], [4.086, 9.332, 17.817], [5.902, 9.903, 11.712], [5.797, 3.805, 19.62], [6.858, 5.155, 13.964], [5.684, 3.322, 15.363], [2.107, 5.029, 15.831], [0.73, 2.872, 14.707], [4.709, 4.999, 14.688], [4.186, 1.149, 15.119], [7.494, 4.395, 15.418], [3.732, 9.997, 13.663], [5.533, 3.486, 11.338], [3.27, 8.284, 13.782], [7.436, 4.025, 17.665]]}, "run_times": ["melt and quench of 2 cells with the learned potential PET-MAD, 64 runs (168 atoms): 2,435 to 5,540 s each on 4 vCPUs (AMD EPYC, Intel Xeon).", "r²SCAN relaxation, 128 runs (168 atoms): 388 to 6,854 s each on 16 vCPUs (AMD EPYC, Intel Xeon).", "HSE06 single point, 3 runs (168 atoms): 588 to 840 s each on 16 vCPUs (AMD EPYC)."]}